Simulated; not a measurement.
{"formula": "K2CoSe2", "space_group": "Ibam", "property": "relaxed structure and formation energy", "method": {"name": "r²SCAN+rVV10", "program": "dft", "known_error": "On compounds with a large volume per atom in our tests, it missed measured formation enthalpies by 0.06 eV per atom and volumes by 1.7% on average. Its competing phases and elements may have used any of our builds. Put on one zero, their energies agreed within 0.13 meV per atom in nine of ten, but about one magnetic run in fifty ended in another state."}, "notes": ["A learned potential took the relaxation's first steps, and DFT finished it. No distortion of lower symmetry was looked for, except any that an order of spins or orbitals brings, so the crystal may be unstable against one.", "The hull is built from a list of measured and predicted phases of these elements, in the same method. Most of those were relaxed by a learned potential and then loosely by DFT, which in a few left the potential's cell as it was.", "In our tests the cohesive energies of 22 transition metals missed by 0.4 eV per atom on average, and a compound carries its elements' errors in proportion.", "Our list of phases has no other structure of this formula, so none was compared.", "Without a U, the gap in r²SCAN+rVV10 of a compound with moments on an open d shell can be several times too narrow.", "r²SCAN+rVV10 can choose the wrong magnetic order, or give one to a crystal that really has none."], "structure": {"cell": {"a": 6.852, "b": 13.048, "c": 6.302}, "sites": [["K", "8j", 0.1692, 0.3551, 0], ["Co", "4a", 0, 0, 0.25], ["Se", "8j", 0.1871, 0.1033, 0]], "relaxed_in": "r²SCAN+rVV10", "before_relaxation": {"source": "a calculated one from the Materials Project", "space_group": "Ibam", "cell": {"a": 7.037, "b": 13.275, "c": 6.235}, "sites": [["K", "8j", 0.1726, 0.3558, 0], ["Co", "4a", 0, 0, 0.25], ["Se", "8j", 0.1843, 0.1015, 0]]}}, "values": {"formation_energy_eV_per_atom": -0.991, "energy_above_hull_meV_per_atom": 0, "cohesive_energy_eV_per_atom": 3.44, "band_gap_eV": 1.55, "gap_is_direct": false, "least_direct_gap_eV": 1.56, "density_g_per_cm3": 3.48, "volume_Å3_per_atom": 28.17, "magnetic_order": "antiferromagnetic", "kind_of_order_is_decided_in_this_method": true, "net_moment_μB_per_formula_unit": 0.0, "dimensions_of_bonding": 3, "is_polar": false, "nearest_neighbours_Å": {"Co–Se": 2.44, "K–Se": 3.29}, "neighbours": {"K": "6 Se at 3.29 to 3.59 Å and 2 Co at 3.35 Å [KSe₆ octahedron, angles 64 to 105°]", "Co": "4 Se at 2.44 Å [CoSe₄ tetrahedron, angles 99 to 117°]", "Se": "2 Co at 2.44 Å (81° apart) and 6 K at 3.29 to 3.59 Å"}, "shortest_distances_of_other_pairs_Å": {"Co–Co": 3.15, "K–K": 3.91}, "lowest_mixture_of_other_formulas": [{"formula": "K6CoSe4", "space_group": "P6_3mc", "share_of_atoms": 0.55, "formation_energy_eV_per_atom": -1.164, "structure_is_from": "the Materials Project"}, {"formula": "K2Co3Se4", "space_group": "Ibam", "share_of_atoms": 0.45, "formation_energy_eV_per_atom": -0.702, "structure_is_from": "our own calculations"}], "energy_above_that_mixture_meV_per_atom": -35}, "notes_on_the_results": {"notes": ["Through its 4 Se, Co shares edges with 2 Co. That count leaves out K.", "The formation energy is relative to bcc K, ferromagnetic fcc Co (lower in r²SCAN+rVV10 than its usual form) and trigonal Se.", "The relaxed crystal is itself among the listed phases, one from the Materials Project, and the Materials Project or the COD lists a sample in its space group.", "The band gap is indirect, from the zone-boundary point k = (0.5, 0, 0.5) to a point near k = (0.17, 0.08, 0.37). The least direct gap lies at the zone-boundary point k = (0.5, 0.5, 0.5). Here k is in the reciprocal axes of the conventional cell."]}, "run_times": {"relaxation_and_ground_state": ["r²SCAN+rVV10 single point, 5 runs (10 atoms): from 6 s (75 k-points, light settings) to 18 s (32 k-points, spin-polarised) on 4 vCPUs (AMD EPYC), summing to 67 s.", "r²SCAN+rVV10 single point, 9 runs (spin-polarised): from 10 s (10 atoms, 128 k-points) to 24 s (20 atoms, 64 k-points, light settings) on 16 vCPUs, summing to 2.4 min.", "r²SCAN+rVV10 relaxation, 2 runs (10 atoms, spin-polarised): 12 s (72 k-points, 4 steps) and 12 s (32 k-points, 5 steps) on 16 vCPUs (AMD EPYC).", "r²SCAN+rVV10 single point with band energies, 2 runs (10 atoms, 128 k-points, spin-polarised): 18 s (bands at 30 k-points) and 19 s (bands at 61 k-points) on 16 vCPUs (AMD EPYC).", "Together these used 58 vCPU-minutes."]}}